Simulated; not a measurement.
{"formula": "AgGeNbO5", "space_group": "C2/c", "property": "infrared spectrum", "method": {"name": "r²SCAN, from the harmonic vibrations at Γ and the Born charges", "program": "dft", "known_error": "In our tests of r²SCAN on 200 measured infrared and Raman lines of 41 crystals, half of the frequencies were within 1.6% and nine in ten within 7%, soft ones worst, but no intensity was compared with a measurement."}, "notes": ["By symmetry, the optical modes are 9Ag + 12Bg, seen in Raman spectra alone; and 11Au + 13Bu, seen in infrared spectra alone.", "Only a few kinds of bond are examined in naming a mode's motion, so it may also stretch others.", "The lines are at their harmonic, transverse frequencies, and a negative one is imaginary. Stability away from Γ wasn't calculated. Intensities are areas, averaged over directions and for a mole of the formula as it's written. A relative one has the largest as 100, and is null where symmetry forbids the line. Brackets give the direction of the field that is absorbed. Only the main shares of the kinetic energy are given.", "The remaining notes are on the crystal's structure and ground state.", "r²SCAN puts Cu's and Ag's filled d levels too high, so such a compound's gap is typically 0.8 to 1.5 eV too narrow, and can close."], "caution": "Some of these results are doubtful; see the notes after them.", "structure": {"cell": {"a": 6.872, "b": 9.044, "c": 7.458, "beta": 114.95}, "sites": [["Ag", "4e", 0, 0.3287, 0.25], ["Ge", "4e", 0, 0.6853, 0.25], ["Nb", "4a", 0, 0, 0], ["O", "4e", 0, 0.0629, 0.25], ["O", "8f", 0.0988, 0.2029, 0.6147], ["O", "8f", 0.1987, 0.4327, 0.9109]], "relaxed_in": "r²SCAN", "starting_structure": "a calculated one from the Alexandria database"}, "values": {"infrared_active_lines": 24, "strongest_line_cm-1": null, "as_calculated_for_the_unstable_structure": {"strongest_line_cm-1": null, "its_intensity_km_per_mol": null, "total_intensity_km_per_mol": 12184, "highest_polar_longitudinal_frequency_cm-1": 871, "lines": [{"frequency_cm-1": -144, "symmetry": "Bu (⊥ b)", "relative_intensity": 100, "raman_active": false, "kinetic_energy": "Nb 60%, O 28%"}, {"frequency_cm-1": 27, "symmetry": "Bg", "relative_intensity": null, "raman_active": true, "kinetic_energy": "Ag 49%, O 37%"}, {"frequency_cm-1": 33, "symmetry": "Bu (⊥ b)", "relative_intensity": 0, "raman_active": false, "kinetic_energy": "Ag 68%, Nb 20%"}, {"frequency_cm-1": 39, "symmetry": "Bg", "relative_intensity": null, "raman_active": true, "kinetic_energy": "Ag 59%, O 33%"}, {"frequency_cm-1": 92, "symmetry": "Bg", "relative_intensity": null, "raman_active": true, "kinetic_energy": "Ag 90%"}, {"frequency_cm-1": 94, "symmetry": "Bu (⊥ b)", "relative_intensity": 1, "raman_active": false, "kinetic_energy": "Ag 63%"}, {"frequency_cm-1": 98, "symmetry": "Ag", "relative_intensity": null, "raman_active": true, "kinetic_energy": "Ag 85%"}, {"frequency_cm-1": 105, "symmetry": "Au (∥ b)", "relative_intensity": 0, "raman_active": false, "kinetic_energy": "Ag 43%, Nb 28%, Ge 16%"}, {"frequency_cm-1": 128, "symmetry": "Bu (⊥ b)", "relative_intensity": 13, "raman_active": false, "kinetic_energy": "O 54%, Nb 38%"}, {"frequency_cm-1": 130, "symmetry": "Bg", "relative_intensity": null, "raman_active": true, "kinetic_energy": "O 75%, Ge 25%"}, {"frequency_cm-1": 144, "symmetry": "Au (∥ b)", "relative_intensity": 2, "raman_active": false, "kinetic_energy": "O 44%, Nb 34%, Ag 21%"}, {"frequency_cm-1": 146, "symmetry": "Ag", "relative_intensity": null, "raman_active": true, "kinetic_energy": "O 63%, Ge 23%"}, {"frequency_cm-1": 157, "symmetry": "Bu (⊥ b)", "relative_intensity": 20, "raman_active": false, "kinetic_energy": "O 65%, Nb 17%, Ge 17%"}, {"frequency_cm-1": 207, "symmetry": "Bg", "relative_intensity": null, "raman_active": true, "kinetic_energy": "Ge 51%, O 48%"}, {"frequency_cm-1": 213, "symmetry": "Au (∥ b)", "relative_intensity": 22, "raman_active": false, "kinetic_energy": "O 75%"}, {"frequency_cm-1": 214, "symmetry": "Bu (⊥ b)", "relative_intensity": 43, "raman_active": false, "kinetic_energy": "O 76%"}, {"frequency_cm-1": 226, "symmetry": "Ag", "relative_intensity": null, "raman_active": true, "kinetic_energy": "O 74%, Ge 26%"}, {"frequency_cm-1": 241, "symmetry": "Au (∥ b)", "relative_intensity": 10, "raman_active": false, "kinetic_energy": "O 67%, Nb 33%"}, {"frequency_cm-1": 241, "symmetry": "Bu (⊥ b)", "relative_intensity": 6, "raman_active": false, "kinetic_energy": "O 79%, Nb 16%"}, {"frequency_cm-1": 267, "symmetry": "Bu (⊥ b)", "relative_intensity": 12, "raman_active": false, "kinetic_energy": "O 68%, Nb 24%"}, {"frequency_cm-1": 278, "symmetry": "Au (∥ b)", "relative_intensity": 11, "raman_active": false, "kinetic_energy": "Nb 48%, O 42%"}, {"frequency_cm-1": 294, "symmetry": "Bg", "relative_intensity": null, "raman_active": true, "kinetic_energy": "O 65%, Ge 35%"}, {"frequency_cm-1": 305, "symmetry": "Ag", "relative_intensity": null, "raman_active": true, "kinetic_energy": "O 96%"}, {"frequency_cm-1": 315, "symmetry": "Au (∥ b)", "relative_intensity": 17, "raman_active": false, "kinetic_energy": "O 78%, Nb 22%"}, {"frequency_cm-1": 318, "symmetry": "Bg", "relative_intensity": null, "raman_active": true, "kinetic_energy": "O 88%"}, {"frequency_cm-1": 359, "symmetry": "Bu (⊥ b)", "relative_intensity": 54, "raman_active": false, "kinetic_energy": "Ge 35%, O 33%, Nb 31%"}, {"frequency_cm-1": 362, "symmetry": "Ag", "relative_intensity": null, "raman_active": true, "kinetic_energy": "O 84%, Ge 16%"}, {"frequency_cm-1": 392, "symmetry": "Au (∥ b)", "relative_intensity": 9, "raman_active": false, "kinetic_energy": "O 75%, Nb 22%"}, {"frequency_cm-1": 405, "symmetry": "Au (∥ b)", "relative_intensity": 4, "raman_active": false, "kinetic_energy": "O 45%, Nb 34%, Ge 21%"}, {"frequency_cm-1": 407, "symmetry": "Ag", "relative_intensity": null, "raman_active": true, "kinetic_energy": "O 87%"}, {"frequency_cm-1": 412, "symmetry": "Bg", "relative_intensity": null, "raman_active": true, "kinetic_energy": "O 81%, Ge 19%"}, {"frequency_cm-1": 420, "symmetry": "Bu (⊥ b)", "relative_intensity": 26, "raman_active": false, "kinetic_energy": "O 76%"}, {"frequency_cm-1": 461, "symmetry": "Bg", "relative_intensity": null, "raman_active": true, "kinetic_energy": "O 89%"}, {"frequency_cm-1": 465, "symmetry": "Bu (⊥ b)", "relative_intensity": 30, "raman_active": false, "kinetic_energy": "O 84%"}, {"frequency_cm-1": 465, "symmetry": "Ag", "relative_intensity": null, "raman_active": true, "kinetic_energy": "O 99%"}, {"frequency_cm-1": 465, "symmetry": "Au (∥ b)", "relative_intensity": 0, "raman_active": false, "kinetic_energy": "O 56%, Nb 41%"}, {"frequency_cm-1": 671, "symmetry": "Bg", "relative_intensity": null, "raman_active": true, "kinetic_energy": "O 92%", "motion": "stretches Ge–O"}, {"frequency_cm-1": 674, "symmetry": "Bu (⊥ b)", "relative_intensity": 44, "raman_active": false, "kinetic_energy": "O 86%", "motion": "stretches Ge–O"}, {"frequency_cm-1": 688, "symmetry": "Au (∥ b)", "relative_intensity": 65, "raman_active": false, "kinetic_energy": "O 85%", "motion": "stretches Ge–O"}, {"frequency_cm-1": 718, "symmetry": "Bg", "relative_intensity": null, "raman_active": true, "kinetic_energy": "O 90%", "motion": "stretches Ge–O"}, {"frequency_cm-1": 719, "symmetry": "Bu (⊥ b)", "relative_intensity": 52, "raman_active": false, "kinetic_energy": "O 88%", "motion": "stretches Ge–O"}, {"frequency_cm-1": 728, "symmetry": "Ag", "relative_intensity": null, "raman_active": true, "kinetic_energy": "O 88%", "motion": "stretches Ge–O"}, {"frequency_cm-1": 840, "symmetry": "Au (∥ b)", "relative_intensity": 0, "raman_active": false, "kinetic_energy": "O 97%", "motion": "stretches Ge–O"}, {"frequency_cm-1": 886, "symmetry": "Ag", "relative_intensity": null, "raman_active": true, "kinetic_energy": "O 100%", "motion": "stretches Ge–O"}, {"frequency_cm-1": 916, "symmetry": "Bg", "relative_intensity": null, "raman_active": true, "kinetic_energy": "O 95%", "motion": "stretches Ge–O"}]}}, "ground_state": {"method": "r²SCAN", "program": "dft", "energy_above_hull_meV_per_atom": 25, "magnetic_order": "none"}, "notes_on_the_results": {"notes": ["The mode at 144i cm⁻¹ would give the strongest line if its frequency were real. No line or strength counts as a value, since the structure is unstable.", "The Born charges, as means over directions and each element's atoms, are 1.42 for Ag, 4.08 for Ge, 7.85 for Nb and −2.67 for O. A line's dipole needn't follow from the mean Born charges, since their principal values run from 1.14 to 1.65 for Ag, from 6.16 to 9.97 for Nb and from −7.35 to −1.07 for O.", "An imaginary frequency means that in r²SCAN the crystal would distort along that vibration. Moving the atoms along the vibration at 144i cm⁻¹ would lower the space group to Cc."]}, "run_times": {"this_property": ["r²SCAN DFPT Γ-point phonons, permittivity and Born charges with their ground state (16 atoms, 84 k-points, further k-points of its own for the field's response): 73 s on 16 vCPUs (AMD EPYC)."]}}